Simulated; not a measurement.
{"formula": "Cu6As4S9", "space_group": "P1", "property": "point defect", "of": {"defect": "N on S's site", "site": ["S", "1a", 0.2493, 0.4914, 1.0094]}, "method": {"name": "HSE06 supercell at one k-point, with the atoms held where r²SCAN left them after a search in PBEsol, and corrected for its size", "program": "VASP 6.6.1, with our DFT code for the band gap and the permittivities, and pydefect 0.10.1 for the correction"}, "notes": ["Only the nearest neighbours are listed, so longer bonds may be left out.", "A shallow level's depth isn't the hybrid's own, since the model takes its mass and permittivity from the study in r²SCAN.", "The remaining notes are on the crystal's structure and ground state.", "r²SCAN puts Cu's and Ag's filled d levels too high, so such a compound's gap is typically 0.6 to 1.1 eV too narrow, and can close."], "caution": "Some of these results are doubtful; see the notes after them.", "structure": {"cell": {"a": 9.078, "b": 9.07, "c": 9.829, "alpha": 90.11, "beta": 107.75, "gamma": 109.44}, "sites": [["Cu", "1a", 0, 0, 0], ["Cu", "1a", 0.0441, 0.3502, 0.8063], ["Cu", "1a", 0.1327, 0.0503, 0.3971], ["Cu", "1a", 0.3369, 0.4508, 0.5994], ["Cu", "1a", 0.378, 0.7764, 0.4043], ["Cu", "1a", 0.4468, 0.143, 0.1904], ["Cu", "1a", 0.4979, 0.4978, 0.9969], ["Cu", "1a", 0.5759, 0.1692, 0.6014], ["Cu", "1a", 0.647, 0.5259, 0.3848], ["Cu", "1a", 0.6911, 0.9051, 0.1918], ["Cu", "1a", 0.8043, 0.5962, 0.8066], ["Cu", "1a", 0.8518, 0.9369, 0.6099], ["As", "1a", 0.091, 0.6983, 0.6134], ["As", "1a", 0.1764, 0.3894, 0.2177], ["As", "1a", 0.2558, 0.7536, 0.999], ["As", "1a", 0.2811, 0.0657, 0.7817], ["As", "1a", 0.5095, 0.8319, 0.7843], ["As", "1a", 0.756, 0.2549, 1.0007], ["As", "1a", 0.8713, 0.2854, 0.3738], ["As", "1a", 0.9286, 0.6106, 0.2052], ["S", "1a", 0.054, 0.1022, 0.8004], ["S", "1a", 0.0816, 0.4387, 0.5982], ["S", "1a", 0.1313, 0.7963, 0.3941], ["S", "1a", 0.2015, 0.1509, 0.2019], ["S", "1a", 0.2493, 0.4914, 1.0094], ["S", "1a", 0.3359, 0.1976, 0.6002], ["S", "1a", 0.4014, 0.5328, 0.3963], ["S", "1a", 0.4363, 0.8856, 0.2058], ["S", "1a", 0.4889, 0.2433, 0.9887], ["S", "1a", 0.549, 0.5988, 0.7955], ["S", "1a", 0.5932, 0.9258, 0.5995], ["S", "1a", 0.6343, 0.2735, 0.4048], ["S", "1a", 0.6999, 0.6543, 0.1972], ["S", "1a", 0.7409, 0.9893, 0.9866], ["S", "1a", 0.7831, 0.3352, 0.7942], ["S", "1a", 0.8367, 0.6815, 0.5946], ["S", "1a", 0.8799, 0.0429, 0.4027], ["S", "1a", 0.9964, 0.7473, 0.0107]], "relaxed_in": "r²SCAN", "starting_structure": "a measured one from the Crystallography Open Database"}, "values": {"host_band_gap_eV": 1.11, "stable_charges": [0, -1], "transition_levels": [{"charges": "0/-1", "above_valence_band_eV": 0.04, "below_conduction_band_eV": 1.07, "kind": "shallow acceptor"}]}, "ground_state": {"method": "r²SCAN", "program": "our DFT code", "energy_above_hull_meV_per_atom": 32, "magnetic_order": "none"}, "notes_on_the_results": {"notes": ["Charges from +1 to −1 were calculated, in a supercell of 76 atoms whose images lie 10.5 Å apart. There, at one mean-value k-point, away from Γ, VASP relaxed ten defect structures with PBEsol, and then, with r²SCAN, the best at each charge that the defect held. A relaxation stops, often at its first step in the second functional, once it is predicted to gain under 4 meV more in the first or 8 meV in the second, and that gain is counted. One that runs out of steps may have up to 50 meV left. The size correction (after Kumagai and Oba) uses a static permittivity of 13.0 to 15.3 by axis, from our DFT code's perturbation theory with r²SCAN. That functional gives this crystal a direct gap of only 0.52 eV, so the permittivity is a rough one, from a coarse k-mesh that avoids the points of high symmetry. Of three sites it is on the one that is lowest at a charge of −1, by 0.52 and 0.58 eV in PBEsol. Its other charges were started only there, and on another site its levels may differ. Of the 18 sites that S has, only three were calculated.", "VASP then ran HSE06 on two of the defect's structures and on the perfect cell, with the atoms held. Those are the states that were stable in r²SCAN or might become so, and the hybrid hasn't tested any other charge. The valence-band top is the perfect cell's highest level, moved by r²SCAN's step from its k-point to the true top, and the gap of 1.1 eV is HSE06's by our DFT code.", "As the Fermi level rises through the gap, the defect's charge goes from 0 to −1. (0/−1) is shallow: no deeper state of its hole was found, and a hydrogen-like model with a calculated band mass of 0.54 free-electron masses binds it by roughly 0.036 eV. No positive state was found to be stable in the gap.", "Counting from the valence-band top, the study from r²SCAN's energies, in the same gap, has (0/−1) shallow, about 0.036 eV from the valence-band top by a hydrogen-like model.", "At a charge of −1, it has 2 As at 1.86 to 1.92 Å and 2 Cu at 2.02 to 2.08 Å, where S had 2 Cu at 2.28 Å and 2 As at 2.36 to 2.43 Å.", "In HSE06 some of the charge is in a band at a charge of 0, so that state is left out.", "These further numbers aren't settled. A state at a charge of 0 isn't counted, since some of the charge is in a band. If it is counted, then by HSE06's own states, at 0 and −1, (0/−1) lies 0.01 eV inside the valence band. The energy of so spread a hole depends on the cell. At its one k-point, the perfect crystal's highest filled level lies 0.20 eV below the valence-band top, and the hole gains up to 0.09 eV by exchange with itself."], "on_the_method": {"known_error": "Only two deep acceptors' levels were checked, which were 0.06 and 0.13 eV deeper than measured."}}, "run_times": {"this_property": ["Our DFT code, r²SCAN single point (38 atoms, 18 k-points): 11 s on 16 vCPUs (AMD EPYC).", "Our DFT code, HSE06 single point with band energies (38 atoms, 12 k-points, bands at 3 k-points): 6.2 min on 32 vCPUs (AMD EPYC).", "Our DFT code, r²SCAN single point with band energies (38 atoms, 36 k-points, bands at 4 k-points): 49 s on 16 vCPUs (AMD EPYC).", "Our DFT code, r²SCAN DFPT permittivity and Born charges with their ground state (38 atoms, 12 k-points): 25 min on 16 vCPUs (AMD EPYC).", "Our DFT code, r²SCAN DFPT Γ-point phonons with their ground state (38 atoms, 12 k-points): 8.3 min on 16 vCPUs (AMD EPYC).", "pydefect, finite-size charge corrections, 10 runs: 2 to 3 s each on 4 vCPUs, summing to 22 s.", "Its runs, timed or not, include those on the perfect crystal, and the semilocal search for the defect's structures."]}}